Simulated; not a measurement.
{"fragment": "SiH3SiH2", "formula": "Si2H5", "covered_by": "Br*, 7 in the cell, or 6.3 a nm²", "face": "Mo(321)", "about": "Part of a network of reactions for the thermal atomic layer deposition of Mo on itself. The slab was cut from the crystal at rev-vdW-DF2's lattice (a = 3.149 Å), and is 8.2 Å thick, with its lowest 45% of atoms held. It has narrow (110) terraces, between close-packed steps. In rev-vdW-DF2's tests of this slab with Cl, CO and an adatom, a finer k-mesh than the energies' moved an energy of adsorption by up to 0.02 eV (0.9%), a wider cell (where the site was the same) by 0.010 eV (0.5%), and more held layers by 0.007 eV (0.4%), where the percentages are of those energies' mean size.", "method": "Plane-wave PAW DFT in our DFT code. rev-vdW-DF2 made the structures and vibrations, from starts that learned potentials proposed, and r²SCAN+rVV10, optB88-vdW and RPBE are single points on those structures. optB88-vdW is close kin to rev-vdW-DF2, so their agreement shows little. RPBE has no dispersion, so it binds large fragments too weakly, to the slab and to each other. A star marks what is adsorbed. Energies are electronic, with no zero-point energy unless they say so. PET-MAD ran with D3 dispersion. The slab is Mo66, with its lowest 30 atoms held, in a cell of 1.11 nm² by 25 Å, with a dipole correction. Its k-mesh is 2×2 shifted for structures and 3×3 for energies, which are extrapolated from a Gaussian smearing of 0.2 eV. Each energy had a search for lower electronic states. rev-vdW-DF2's also tested for a magnet, and the other methods have spin only where it found one. In a bond or a structure the slab's atoms are marked (s) and the layer's (l), and z is from the slab's highest atom under the layer alone. Atoms count as bonded within 1.22 times the sum of their covalent radii plus 0.1 Å, and hollows of different stacking aren't told apart. Wavenumbers are with the slab held still, so by the reduced mass the stretch of a bond to one of its atoms is too low, by up to about half where that atom is much the lighter. The layer is held still too, so the stretch of a heavy atom's bond to one of its light atoms can be several times too low. The layer's copies are spectators, and whatever the equation names is added to them. Every structure has that same count, which stay whole on the slab but are arranged anew, and its energy is taken against the layer alone, as its own search arranged it, which needn't be the lowest way. What is added can squeeze the spectators into the rest of a small cell, which can cost more than on a wide face at this coverage. Only a metal atom that is added, bare or in a complex, may bond to spectators, and not if one of its ligands is their like. Any other bond to one counts as another species, and so as another step. Whether such a layer would form, or last at a process's temperature, isn't tested here.", "the_layer_alone_in_rev-vdW-DF2": {"copies_by_their_bonds": {"Br to 3 Mo": 4, "Br to 2 Mo": 3}}, "known_errors": ["Against 9 binding energies of H, O and small molecules on Ru, Rh and Ir, derived from measurements, the mean absolute error was 0.33 eV (29% of the mean size) in rev-vdW-DF2, 0.49 (43%) in r²SCAN+rVV10, 0.33 (29%) in optB88-vdW and 0.29 (25%) in RPBE. In rev-vdW-DF2, all of them were too strong. RPBE's error is mostly that of NH₃ and two alkanes, which it binds too weakly or not at all. In rev-vdW-DF2, 7 differences between them of over 0.2 eV (0.61 on average) were 25% off, and 100% had the right sign. So rev-vdW-DF2 missed our pass mark (0.2 eV and 25%, with differences under 50% off and 85% right in sign). Trends between faces are barely tested. No measured case had a halogen, a precursor or a large ligand, or was on Mo or a compound.", "That check is of clean faces. Among spectators only two values were checked, water's binding among O on Ru and CO's barrier to burning among O on Rh (with 0.44 of a layer, against the measured 0.5), and the mean absolute error was 0.18 eV (20% of the mean size) in rev-vdW-DF2, 0.33 (37%) in r²SCAN+rVV10, 0.18 (21%) in optB88-vdW and 0.27 (30%) in RPBE. These are too few for a pass.", "A lower arrangement may exist. A fragment that is no step's reactant has seldom had such a start.", "Of 161 random states and tops on covered faces, a search twice as long from another seed found one lower by over 0.1 eV for 29 (18%), by 1.12 eV at most, and only a higher one for 25. It found one for 1 of the 2 that had none.", "In 14 random cases with no spin in the narrower cells, VASP's r²SCAN+rVV10 gave the saddles' heights over their two ends within 0.008 eV of this program's on average (1.0% of their mean size), and 0.04 eV at worst."], "search": "The learned potential PET-MAD relaxed 68 starts, and then 32 changes to the lowest. One more had DFT's state on the clean face, held while the spectators settled. Some were set aside, as it broke up (30 starts); it bonded to a spectator (14 starts). Another learned potential relaxed the lowest again. DFT relaxed 6 of the proposed structures.", "reaction": "2 SiH4(g) → SiH3SiH2* + 1.5 H2(g)", "its_energy_eV": {"covered": {"rev-vdW-DF2": -1.64, "r²SCAN+rVV10": -1.93, "optB88-vdW": -1.18, "RPBE": -0.13, "range": "1.80 eV, 148% of their mean size (0.75 eV without RPBE)", "signs": "agree"}}, "in_rev-vdW-DF2": {"bonded": "Si to 4 Mo; H to 1 Mo (×3); Si to 3 Mo", "bonded_on_the_clean_face": "Si to 3 Mo (×2); H to 1 Mo (×3)", "bonds_to_the_slab_Å": {"Si1–Mo(s)": [2.45, 2.54, 2.67, 3.12], "H2–Mo(s)": [1.84], "Si4–Mo(s)": [2.54, 2.56, 2.6], "H5–Mo(s)": [1.89], "H6–Mo(s)": [1.86]}, "own_bonds_Å": {"Si1–H2": 1.69, "Si1–H3": 1.5, "Si1–Si4": 2.63, "Si4–H5": 1.68, "Si4–H6": 1.66, "Si4–H7": 1.5}, "bader_charge_e": -0.65, "bader_charges_e": {"Si1": 0.88, "H2": -0.52, "H3": -0.6, "Si4": 1.29, "H5": -0.55, "H6": -0.55, "H7": -0.61}, "work_function_eV": {"the_layer_alone": 4.72, "with_it": 4.71}, "wavenumbers_cm-1": "125 167 199 269 296 311 325 427 484 515 544 599 623 1111 1137 1300 1409 1415 1524 2099 2110", "to_the_nearest_spectators_Å": ["H6–Br(l) 2.73", "H5–Br(l) 2.94", "Si1–Br(l) 3.31"]}, "doubts": ["Some of these results are doubtful; see the notes after them."], "notes_on_the_results": {"doubts": ["In rev-vdW-DF2 4 of 6 starts of SiH3SiH2* on the clean face didn't stay as they were. The lowest of those became 2 SiH2* + H*, 0.03 eV below the given state, which may be short-lived."]}, "run_times": ["a search for a fragment's layers with the learned potential PET-MAD (80 atoms): 1,200 s on 16 vCPUs (AMD EPYC).", "anneals by molecular dynamics, and relaxations with a learned potential, and not DFT (73 atoms): 96 s on one shared H100.", "relaxations with a learned potential, and not DFT, 2 runs (73 to 80 atoms): 1 s each on one shared H100.", "rev-vdW-DF2 relaxation of a slab in our DFT code, 11 runs (73 to 80 atoms): 66 to 575 s each on 16 vCPUs (AMD EPYC, Intel Xeon).", "rev-vdW-DF2 single point on a slab in our DFT code, with a search for lower electronic states, 3 runs (73 to 80 atoms): 28 to 418 s each on 16 vCPUs (AMD EPYC).", "a search for a fragment's poses with the learned potential PET-MAD (73 atoms): 167 s on 16 vCPUs (Intel Xeon).", "a search for a fragment's poses among spectators with the learned potential PET-MAD (80 atoms): 251 s on 16 vCPUs (Intel Xeon).", "a search for spectators' places around a held fragment with the learned potential PET-MAD (80 atoms): 74 s on 16 vCPUs (AMD EPYC).", "r²SCAN+rVV10 single point on a slab in our DFT code, with a search for lower electronic states, 2 runs (73 to 80 atoms): 162 to 178 s each on 16 vCPUs (AMD EPYC).", "optB88-vdW single point on a slab in our DFT code, with a search for lower electronic states, 2 runs (73 to 80 atoms): 58 to 198 s each on 16 vCPUs (AMD EPYC, Intel Xeon).", "RPBE single point on a slab in our DFT code, with a search for lower electronic states, 2 runs (73 to 80 atoms): 48 to 89 s each on 16 vCPUs (AMD EPYC).", "rev-vdW-DF2 force constants of an adsorbate by finite differences in our DFT code, 2 runs (80 atoms): 247 to 287 s each on 16 vCPUs (AMD EPYC)."]}